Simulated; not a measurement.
{"formula": "Cu5Au6Sb", "space_group": "P2/m", "property": "relaxed structure and formation energy", "method": {"name": "r²SCAN", "program": "dft", "known_error": "On alloys and other crystals with few anions or none in our tests, it missed measured formation enthalpies by 0.05 eV per atom and volumes by 1.5% on average. Its competing phases and elements may have used any of our builds. Put on one zero, their energies agreed within 0.13 meV per atom in nine of ten, but about one magnetic run in fifty ended in another state."}, "notes": ["A learned potential took the relaxation's first steps, and DFT finished it. No distortion of lower symmetry was looked for, except any that an order of spins or orbitals brings, so the crystal may be unstable against one.", "The values with spin–orbit coupling rest on a further run, with no atom moved. All the others leave it out.", "The hull is built from a list of measured and predicted phases of these elements, in the same method. Most of those were relaxed by a learned potential and then loosely by DFT, which in a few left the potential's cell as it was.", "In our tests the cohesive energies of 22 transition metals missed by 0.4 eV per atom on average, and a compound carries its elements' errors in proportion.", "The states at the Fermi level are averaged over about 0.1 eV.", "A label such as Cu1 counts that element's sites, in the structure's order.", "The formation energy is relative to fcc Cu, fcc Au and rhombohedral Sb.", "Our list of phases has no other structure of this formula, so none was compared."], "structure": {"cell": {"a": 4.175, "b": 7.151, "c": 6.569, "beta": 106.21}, "sites": [["Cu", "1a", 0, 0, 0], ["Cu", "2m", 0.3237, 0, 0.663], ["Cu", "2n", 0.323, 0.5, 0.6534], ["Au", "2j", 0.5, 0.2212, 0], ["Au", "4o", 0.1783, 0.2397, 0.3442], ["Sb", "1b", 0, 0.5, 0]], "relaxed_in": "r²SCAN", "before_relaxation": {"source": "a calculated one from the Alexandria database", "space_group": "P2/m", "cell": {"a": 4.517, "b": 6.389, "c": 6.847, "beta": 99.45}, "sites": [["Cu", "1a", 0, 0, 0], ["Cu", "2m", 0.2983, 0, 0.6776], ["Cu", "2n", 0.308, 0.5, 0.666], ["Au", "2j", 0.5, 0.2297, 0], ["Au", "4o", 0.2047, 0.2402, 0.3532], ["Sb", "1b", 0, 0.5, 0]]}}, "values": {"formation_energy_eV_per_atom": 0.017, "energy_above_hull_meV_per_atom": 72, "cohesive_energy_eV_per_atom": 3.53, "band_gap_eV": 0.0, "states_at_fermi_level_per_eV_per_atom": 0.28, "unenhanced_sommerfeld_coefficient_mJ_per_K2_per_mol_of_atoms": 0.65, "density_g_per_cm3": 14.29, "volume_Å3_per_atom": 15.69, "magnetic_order": "none", "formation_energy_with_spin_orbit_eV_per_atom": 0.012, "band_gap_with_spin_orbit_eV": 0.0, "states_at_fermi_level_with_spin_orbit_per_eV_per_atom": 0.29, "dimensions_of_bonding": 3, "is_polar": false, "nearest_neighbours_Å": {"Cu–Au": 2.62, "Au–Sb": 2.86}, "neighbours": {"Cu1": "8 Au (4 at 2.62 and 4 at 2.77 Å) and 4 Cu (2 at 2.90 and 2 at 3.06 Å) [distorted cuboctahedron]", "Cu2": "8 Au at 2.64 to 2.71 Å and 4 Cu at 2.90 to 3.06 Å [distorted cuboctahedron]", "Cu3": "8 Au at 2.70 to 2.96 Å, 2 Cu at 2.81 and 2.88 Å and 2 Sb at 2.95 and 3.10 Å [cuboctahedron]", "Au1": "6 Cu (2 at 2.62, 2 at 2.65 and 2 at 2.96 Å), 2 Sb at 2.89 Å and 5 Au (2 at 2.94, 2 at 3.09 and 1 at 3.16 Å)", "Au2": "7 Cu at 2.64 to 2.80 Å, 4 Au at 2.85 to 3.09 Å and 1 Sb at 2.86 Å", "Sb": "8 Au (4 at 2.86 and 4 at 2.89 Å) and 4 Cu (2 at 2.95 and 2 at 3.10 Å) [cuboctahedron]"}, "lowest_mixture_of_other_formulas": [{"formula": "CuAu", "space_group": "P4/mmm", "share_of_atoms": 0.667, "formation_energy_eV_per_atom": -0.055, "structure_is_from": "the Materials Project"}, {"formula": "Cu2Au3", "space_group": "I4/mmm", "share_of_atoms": 0.208, "formation_energy_eV_per_atom": -0.05, "structure_is_from": "Alexandria"}, {"formula": "AuSb2", "space_group": "Pa-3", "share_of_atoms": 0.125, "formation_energy_eV_per_atom": -0.059, "structure_is_from": "the Materials Project"}], "energy_above_that_mixture_meV_per_atom": 72}, "notes_on_the_results": {"notes": ["No lower state came from starting with parallel spins."]}, "run_times": {"relaxation_and_ground_state": ["The learned potential PET-MAD, first guess at the structure, which DFT may not use (12 atoms): 16 s on 4 vCPUs (AMD EPYC).", "r²SCAN single point, 2 runs (12 atoms): 23 s (54 k-points, spin-polarised) and 30 s (180 k-points, light settings) on 4 vCPUs (Intel Xeon).", "r²SCAN single point, 3 runs (12 atoms): from 6 s (180 k-points, spin-polarised, light settings) to 21 s (480 k-points) on 16 vCPUs, summing to 40 s.", "r²SCAN relaxation, 2 runs (12 atoms, 10 steps): 15 s (216 k-points) and 2.1 min (480 k-points) on 16 vCPUs.", "r²SCAN single point with band energies (12 atoms, 240 k-points, bands at 352 k-points): 22 s on 16 vCPUs (Intel Xeon).", "r²SCAN single point with density of states (12 atoms, 96 k-points, 768-point k-mesh for the density of states): 26 s on 16 vCPUs (Intel Xeon).", "r²SCAN+SOC single point with density of states (12 atoms, 96 k-points, 768-point k-mesh for the density of states): 2.0 min on 16 vCPUs (Intel Xeon).", "Together these used 97 vCPU-minutes."]}}